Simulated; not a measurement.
{"formula": "AuIn", "space_group": "Cmcm", "property": "optical response and colour of a metal", "method": {"name": "r²SCAN", "program": "dft", "known_error": "In our tests on 21 metals, its reflectance near 633 nm missed the measured one by 4 percentage points in the median, but by 19 to 28 in copper, TiN and AuAl₂, and in an earlier test by 38 in VN."}, "notes": ["The spectrum is that of independent particles, without local fields or spin–orbit coupling. The free electrons' damping isn't calculated, but taken as 0.1 eV. The transitions between bands are smeared by 0.1 eV, and their lifetimes, which would smooth peaks and dips, are left out.", "A reflectance is a flat surface's at normal incidence, and the colour is that of its mirror reflection in daylight. They and ε are means over polarisations. The film is free-standing and has that mean ε, and the sunlight is AM1.5G. The sphere is far smaller than the wavelength, and a value for a range is a mean over photon energy.", "r²SCAN puts the filled d bands of Au too high, so any transitions from them begin too low, in a true metal by some tenths of an eV.", "The lowest plasmon is taken as the first energy at which ε₁ rises through zero with an ε₂ under 2, or under 5 if that zero is sharp. The strongest peak of energy loss can lie far higher. Over 8 eV ε₁ often grazes zero, so the plasmon can be many eV wide, and another zero could have counted. Its energy hasn't been tested against measurement."], "structure": {"cell": {"a": 3.661, "b": 10.693, "c": 4.298}, "sites": [["Au", "4c", 0, 0.0908, 0.25], ["In", "4c", 0, 0.3531, 0.25]], "relaxed_in": "r²SCAN", "starting_structure": "a calculated one from the Alexandria database"}, "values": {"unscreened_plasma_energy_of_free_electrons_eV": 7.66, "least_unscreened_plasma_energy_over_polarisations_eV": 7.24, "polarisation_of_plasmon_and_onset": "along c", "lowest_plasmon_eV": 11.32, "interband_onset_eV": null, "reflectance_percent": {"450 nm": 80, "550 nm": 79, "633 nm": 77, "650 nm": 77}, "permittivity_at_633_nm": {"ε1": -24, "ε2": 24}, "interband_ε2": {"0.5 eV": 44, "0.75 eV": 50, "1 eV": 64, "1.25 eV": 46, "1.5 eV": 34, "2 eV": 23, "3 eV": 6.7, "5 eV": 3.4}, "plasmonic_quality_−ε1/ε2_at_633_nm": 0.99, "colour_CIELAB": {"L*": 91, "a*": 0, "b*": -1, "C*": 1}, "sunlight_absorbed_by_an_opaque_piece_percent": 20, "daylight_through_a_10_nm_film_percent": 16, "width_of_hyperbolic_range_eV": 0.0, "absorption_of_a_small_sphere_in_water_um2_per_um3": {"400 to 700 nm": 8.6, "700 to 1350 nm": 2.3}, "mean_interband_ε2_from_800_to_2500_nm": 49}, "ground_state": {"method": "r²SCAN", "program": "dft", "energy_above_hull_meV_per_atom": 8, "magnetic_order": "none"}, "notes_on_the_results": {"notes": ["The free electrons' plasma energy is 7.66 eV (7.4 along a, 7.2 along b and 8.3 along c). The plasmon is given for light polarised along c, where the crystal conducts best. With the transitions between bands, the lowest plasmon lies at 11.32 eV, where that polarisation's ε₁ rises through zero and ε₂, with the free electrons' part, is 1.2.", "Up to 8 eV, the mean ε₂ of the transitions between bands has a local peak of 65 at 1.0 eV. For light polarised along c, the ε₂ of the transitions between bands is already over 1 at 0.3 eV, the lowest energy that is looked at, so no onset is given. A clear window, in which it stays under 1 just above the plasmon, is looked for only where the plasmon lies under 5 eV.", "At 633 nm, depending on the polarisation, it reflects 81% along a, 73% along b and 78% along c, a contrast of 8 points.", "The absorption of a small sphere of it in water has no strong, clear peak between 0.5 and 5 eV, but rises to 146 μm² per μm³ by 5 eV. The sphere's plasmon needs ε₁ near −3.5 and a small ε₂.", "The remaining notes are on the crystal's structure and ground state.", "The crystal's relaxation began in space group P2_1/m with 4 atoms in the primitive cell, and ended within 0.03 Å of the higher symmetry of space group Cmcm.", "The crystal lies 8 meV per atom above another structure of this formula, one from our own calculations in space group Cmcm too but with its atoms arranged differently."]}, "run_times": {"this_property": ["r²SCAN single point with independent-particle optics (4 atoms, 672 k-points, 25 empty bands): 20 min on 4 vCPUs (AMD EPYC)."]}}